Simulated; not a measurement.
{"formula": "BiOI", "space_group": "P4/nmm", "property": "the optical frequencies, with the atoms that move in each", "method": {"name": "lattice dynamics at Γ, starting from the crystal as relaxed in PBE0", "program": "our DFT code", "run_in": "PBE0", "as_run": ["Our DFT code calculated the vibrations at Γ by perturbation theory in PBE0, for the relaxed crystal. The force constants come from a coarser k-mesh than usual, and are corrected by the change that r²SCAN shows between the two."], "in_general": "The harmonic frequencies at the zone centre of the primitive cell are calculated in the ground state's own method and magnetic order, for a metal or an insulator. They leave out the longitudinal shift, anharmonicity and the rest of the zone, so they can't show that a crystal is stable. Against 15 or more crystals' measurements, r²SCAN's and HSE06's highest frequency was typically 2 or 3% off, more if soft. Our DFT code gives the force constants, or VASP the forces on displaced atoms, from which our own scripts take them. The scripts impose the crystal's symmetry and the acoustic sum rule, and find the modes."}, "notes": ["Our DFT code calculated the vibrations at Γ by perturbation theory in PBE0, for the relaxed crystal. The force constants come from a coarser k-mesh than usual, and are corrected by the change that r²SCAN shows between the two."], "structure": {"origin_choice": 2, "cell": {"a": 3.985, "c": 10.071}, "sites": [["Bi", "2c", 0.25, 0.25, 0.1205], ["O", "2a", 0.75, 0.25, 0], ["I", "2c", 0.25, 0.25, 0.6947]], "relaxed_in": "PBE0", "starting_structure": "a measured one from the Crystallography Open Database"}, "values": {"lowest_optical_vibration_at_Γ_in_cm⁻¹": 38, "highest_vibration_at_Γ_without_the_longitudinal_shift_in_cm⁻¹": 472}, "notes_on_the_results": {"notes": ["Optical vibrations at Γ in cm⁻¹, each with the element that has the largest share of its kinetic energy: 38 (×2, 61% I), 44 (×2, 66% I), 62 (×2, 66% Bi), 81 (94% I), 100 (64% I), 157 (94% Bi), 233 (×2, 95% O), 365 (100% O), 400 (×2, 100% O), 472 (94% O). In a polar crystal these are the transverse frequencies.", "Each element's frequency in cm⁻¹, if one of its atoms moved in every primitive cell, all in step, with the other atoms held, as a root mean square over sites and directions: Bi 91, O 357 and I 65. That leaves out the forces between an atom and its own copies, the nearest 4.0 Å away, so an atom that moved alone could be far faster. The root mean square of all the frequencies at Γ, with the three acoustic ones as zero, is 216 cm⁻¹."]}, "run_times": {"this_calculation": ["Our DFT code, PBE0 DFPT Γ-point phonons with their ground state (6 atoms, 72 k-points): 3.5 min on 16 vCPUs (AMD EPYC).", "Our DFT code, r²SCAN DFPT Γ-point phonons with their ground state (6 atoms, 72 k-points): 26 s on 4 vCPUs (AMD EPYC).", "Our DFT code, r²SCAN DFPT Γ-point phonons with their ground state (6 atoms, 100 k-points): 9 s on 16 vCPUs (AMD EPYC).", "Together these used 60 vCPU-minutes."]}}